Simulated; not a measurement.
{"formula": "V2WBr12", "space_group": "C2/m", "property": "magnetic ground state among collinear orders", "method": {"name": "r²SCAN+U+rVV10 (U = 1 eV on V and 3 eV on W)", "program": "dft", "known_error": "On oxides and halides with a U in our tests, it told rightly whether a magnet has a net moment or is an antiferromagnet in 158 of 184, missed measured ordered moments by 0.3 μB on average, and gave an order to 10 of 11 that really have none. Its competing phases and elements may have used any of our builds. Put on one zero, their energies agreed within 0.13 meV per atom in nine of ten, but about one magnetic run in fifty ended in another state."}, "notes": ["The moments are spins alone, and a site's is that within a sphere whose radius is about 0.4 of its atom's shortest bond.", "A label such as Br2 counts that element's sites, in the structure's order.", "The values with spin–orbit coupling rest on a further run, with no atom moved and the spins started along c. All the others leave it out.", "In our tests on five chlorides and bromides, the gap in r²SCAN with a U was up to 1.5 eV too narrow.", "With a U, an order of the d orbitals can distort a crystal far more than it really does."], "caution": "Some of these results are doubtful; see the notes after them.", "structure": {"cell": {"a": 6.467, "b": 11.039, "c": 11.973, "beta": 90.52}, "sites": [["V", "4g", 0, 0.3295, 0], ["W", "2c", 0, 0, 0.5], ["Br", "4i", 0.3099, 0, 0.3822], ["Br", "4i", 0.354, 0, 0.878], ["Br", "8j", 0.1567, 0.1575, 0.6188], ["Br", "8j", 0.1736, 0.1774, 0.1225]], "relaxed_in": "r²SCAN+U+rVV10 (U = 1 eV on V and 3 eV on W)", "starting_structure": "a calculated one, made by putting other elements into a structure from the Materials Project or the Crystallography Open Database and relaxing it with the learned potential PET-OMat"}, "values": {"magnetic_order": "ferromagnetic", "kind_of_order_is_decided_in_this_method": false, "net_moment_μB_per_formula_unit": 4.0, "magnetisation_T": 0.11, "site_moments_μB": {"V": 1.86, "Br2": -0.03, "Br4": -0.04}, "with_spin_orbit": {"sizes_of_spin_moments_μB": {"V": 1.86}, "net_spin_moment_μB_per_formula_unit": 4.0}, "without_it_on_the_same_k_points": {"sizes_of_spin_moments_μB": {"V": 1.86}, "net_spin_moment_μB_per_formula_unit": 4.0}, "list_of_orders": [{"order": "spins opposed in none of the V–V pairs at 3.68 Å, all at 3.76 Å and all at 11.97 Å", "energy_meV_per_magnetic_atom": 0.0}, {"order": "parallel spins", "energy_meV_per_magnetic_atom": 0}, {"order": "spins opposed in none of the V–V pairs at 3.68 Å, all at 3.76 Å and none at 11.97 Å", "energy_meV_per_magnetic_atom": 0.0}, {"order": "spins opposed in none of the V–V pairs at 3.68 Å, none at 3.76 Å and all at 11.97 Å", "energy_meV_per_magnetic_atom": 0.1}, {"order": "spins opposed in all of the V–V pairs at 3.68 Å, all at 3.76 Å and none at 11.97 Å", "energy_meV_per_magnetic_atom": 14.8}]}, "ground_state": {"method": "r²SCAN+U+rVV10", "program": "dft", "energy_above_hull_meV_per_atom": 1}, "notes_on_the_results": {"notes": ["By their coarse meshes of k-points, the list's energies can be several meV off.", "The crystal's relaxation began in space group P-31m with 15 atoms in the primitive cell, and didn't keep that symmetry.", "The magnetic order is undecided, since the lowest states are too close to rank with confidence. One of them has opposed spins and no net moment, and the values are for another.", "No state is clearly lower than this one, of those found from 19 collinear starts. The list's distances and energies, per V, are from rougher runs with fewer k-points, on the structure relaxed from parallel spins. With the two compared states relaxed and with the full k-points, the best other state lies 0.1 meV per V lower. That is so slight that parallel spins are shown by convention. The gap depends on the order: in r²SCAN+U+rVV10 and on the same k-points, another state, with opposed spins and no net moment, has a gap that is 0.23 eV wider. The list leaves out further states, from +4.5 up.", "The electrons with a U may settle in several states, and this is the lowest that a search found in this cell. The orbitals with a U have less symmetry than the starting structure, and the atoms were free to follow. A run that starts from free atoms' orbitals, with high parallel spins, ends instead in another insulating state. That lies 25 meV per atom above the lowest state that a search of the orbitals finds, with both on a starting guess that a learned potential had relaxed and DFT hadn't."]}}